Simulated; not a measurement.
{"material": "amorphous SiO₂/largely crystalline HfO₂ with an oxide layer of 50% In and 50% U", "family": "dipole layers between amorphous silica and largely crystalline hafnia", "design": {"dopant": "U", "codopant": "In", "share": 50}, "added_cations_1e14_per_cm2": {"In": 3.63, "U": 3.63}, "method": "Learned potentials made this structure. NEP89 quenched the two films, and PET-MAD relaxed them, and then, with every mass set to 25 u, melted the middle of the stack at 5000 K, held it at 3200 K for 4.5 ps, cooled it to 1400 K in 9 ps and then to 100 K, and relaxed it. r²SCAN at 500 eV (PAW, Γ point, dipole correction) then relaxed it for up to 12 steps, towards 0.12 eV/Å. Atoms tagged 0 stayed where the potentials put them, and those tagged 2 moved as one body. The undoped stacks' and crystalline oxides' values were calculated beforehand in the DFT code, with the same PAW files. A threshold shift is the vacuum step of a blank, which is the same stack with a layer of HfO₂, less this stack's.", "check_against_measurements": "This method missed its check: for six elements, differences between mean shifts were 0.32 V off, where 0.25 was allowed and predicting no change gives 0.44. That supports a large change's direction, and not its size. The other quantities are unchecked. No measured shift was compared for In. No measured shift was compared for U.", "limits": "There is no silicon channel, gate metal or fixed charge, and the layer was put at the interface by hand. The potentials have no explicit long-range electrostatics. PET-MAD's energies favour large dipoles more than r²SCAN's do, so it probably exaggerates differences between layers. The slab's free faces can set its gap. The melt's height is fixed by an assumed volume for each oxide, which the added thickness mostly repeats.", "note": "This is one small glass. Its step scatters from glass to glass by 0.6 to 1.2 V, depending on the layer, so only the mean of many is a prediction. A state's shares are as the DFT code divides it among the atoms, and another division would give other shares.", "zero_of_the_shifts": "The blank only adds HfO₂ to HfO₂, which should shift nothing, yet its vacuum step lies 0.26 ± 0.05 V from that of the stack with no layer, for an unknown cause. So the zero of these shifts is unsure by about that much, and those from the blank were mostly more negative than the measured ones. This layer's mean shift is negative from the blank and positive from the stack with no layer, so the calculation doesn't show which way it moves a threshold.", "threshold_shift_of_all_cells_V": {"mean": -0.14, "standard_error": 0.062, "cells": 125, "mean_from_the_stack_with_no_layer": 0.115}, "r2SCAN": {"vacuum_step_hafnia_less_silica_eV": -1.607, "slab_gap_eV": 1.891, "highest_filled_state_shares": {"O": 0.9, "Si": 0.01, "Hf": 0.02, "In": 0.01, "U": 0.06}, "lowest_empty_state_shares": {"O": 0.08, "Si": 0.0, "Hf": 0.0, "In": 0.0, "U": 0.92}, "threshold_shift_V": 0.641, "largest_force_left_eV_per_angstrom": 0.194, "dopants": {"In": {"effective_coordination_number": 4.67, "oxygen_bond_angstrom": 2.127, "share_of_its_oxygens_on_Si": 0.44, "share_of_its_oxygens_on_Hf": 0.5}, "U": {"effective_coordination_number": 3.54, "oxygen_bond_angstrom": 1.936, "share_of_its_oxygens_on_Si": 0.31, "share_of_its_oxygens_on_Hf": 0.12}}, "Si_O_Si_bridges": 40, "oxygens_on_one_Si": 16, "O_O_bonds": 0}, "HSE06_on_that_structure": {"vacuum_step_hafnia_less_silica_eV": -1.688, "slab_gap_eV": 3.417}, "structure_from_the_learned_potentials": {"cell_angstrom": [10.5, 10.5, 30.0], "elements": "O Si Si Si O O O Si O O O O O O O Si O O Si Si O O Si O O Si O O Si O Si O Si O Si O O O Si O O O O O Si Si O O O Si O O O O Si O O Si O O O O O Si O Si O Si Si Si O O O O Hf O O O Hf Hf O Hf O Hf Hf O O Hf O O O O Hf O O O O Hf Hf O O O Hf O O Hf O O O O Hf O Hf Hf O O Hf Hf Hf O O O O O O O O O Hf O O Hf Hf Hf Hf O O O O Hf O O O O O In O O O U O In O O O O O O O U U O O O In O O In U O", "tags": "00010101100101010011101101110001011110000001000010010101011110101100010112121211111222221212111212222222112122211212121121221211112122121122211111111111111111111111111111", "positions_angstrom": [[7.743, 0.365, 5.712], [9.655, 6.299, 8.33], [7.18, 1.645, 6.587], [7.117, 9.953, 11.94], [1.966, 5.513, 5.914], [2.45, 3.33, 9.823], [10.245, 7.582, 7.546], [2.095, 9.585, 10.459], [2.198, 0.67, 10.876], [6.762, 8.245, 5.517], [7.498, 1.3, 8.165], [0.4, 2.656, 11.08], [8.402, 5.485, 7.68], [5.006, 4.066, 11.288], [0.429, 5.288, 8.252], [0.365, 3.028, 12.674], [3.124, 0.401, 6.938], [3.268, 7.054, 7.676], [0.291, 7.351, 10.86], [0.352, 9.481, 17.195], [3.67, 6.248, 12.315], [9.973, 4.476, 5.96], [3.276, 7.017, 10.931], [3.24, 8.641, 11.141], [5.882, 6.712, 7.505], [8.107, 10.491, 16.051], [8.523, 0.178, 12.385], [5.842, 0.292, 12.522], [1.796, 0.036, 7.808], [5.55, 1.588, 6.387], [4.544, 6.226, 8.263], [7.143, 10.027, 10.287], [3.195, 3.532, 8.355], [9.596, 6.811, 9.86], [1.608, 6.979, 16.031], [2.818, 6.846, 17.103], [0.424, 2.753, 16.113], [1.057, 1.199, 8.703], [6.973, 10.341, 8.714], [4.412, 6.795, 5.378], [4.245, 4.676, 7.88], [9.366, 8.758, 5.526], [4.045, 2.17, 8.463], [1.797, 7.714, 14.644], [7.913, 9.271, 6.106], [8.308, 4.665, 6.283], [7.144, 5.593, 5.479], [2.264, 9.379, 8.854], [1.686, 10.17, 16.648], [2.872, 6.86, 6.098], [5.365, 10.351, 8.356], [4.415, 6.548, 9.845], [7.734, 9.245, 7.755], [3.378, 0.004, 13.522], [6.051, 6.814, 5.893], [0.495, 7.823, 17.006], [7.751, 3.126, 6.257], [9.486, 0.45, 13.646], [10.255, 7.1, 12.319], [0.62, 8.962, 10.781], [7.055, 3.01, 13.264], [1.903, 3.441, 7.343], [7.613, 9.074, 15.518], [0.908, 4.65, 6.82], [1.737, 6.608, 10.54], [4.774, 0.764, 13.659], [0.64, 10.018, 6.837], [0.274, 8.526, 6.346], [4.538, 0.976, 7.505], [1.532, 1.98, 10.1], [1.712, 7.989, 5.708], [1.783, 3.619, 13.255], [6.038, 5.277, 14.088], [2.231, 5.698, 22.801], [10.038, 2.204, 20.461], [10.204, 2.203, 22.594], [8.297, 4.176, 16.368], [2.232, 9.199, 22.804], [4.766, 2.087, 20.41], [4.801, 5.508, 20.51], [9.721, 4.05, 13.291], [9.743, 5.794, 20.505], [5.728, 3.471, 16.285], [3.698, 9.198, 24.201], [6.362, 0.455, 23.099], [7.478, 2.206, 22.802], [4.95, 5.704, 22.617], [6.362, 7.453, 23.1], [7.092, 8.46, 12.576], [4.993, 0.452, 24.574], [6.174, 6.838, 16.674], [7.808, 3.955, 24.618], [9.769, 9.119, 20.544], [6.149, 3.889, 20.935], [0.802, 3.984, 20.986], [7.475, 9.204, 22.804], [3.552, 0.49, 20.855], [3.698, 2.197, 24.201], [8.955, 2.203, 24.182], [10.247, 7.453, 24.549], [7.806, 0.456, 24.617], [10.203, 5.702, 22.594], [3.697, 5.698, 24.199], [4.95, 9.203, 22.618], [0.844, 7.554, 20.799], [2.192, 0.412, 19.339], [2.55, 7.447, 24.618], [8.856, 0.456, 20.692], [2.55, 3.948, 24.617], [4.993, 7.449, 24.574], [1.118, 0.448, 23.082], [8.487, 1.058, 14.861], [1.808, 7.412, 18.965], [1.118, 3.948, 23.079], [2.911, 4.183, 17.506], [2.549, 0.448, 24.622], [7.424, 3.905, 19.236], [8.955, 5.702, 24.182], [1.981, 4.146, 19.304], [6.105, 2.227, 18.871], [10.248, 3.95, 24.55], [8.786, 7.46, 20.986], [10.245, 0.453, 24.55], [4.993, 3.952, 24.575], [5.644, 7.393, 20.757], [4.951, 2.205, 22.618], [6.139, 0.455, 20.892], [3.062, 6.084, 19.748], [4.798, 9.284, 20.463], [3.102, 8.945, 19.391], [2.232, 2.197, 22.803], [5.111, 1.698, 16.87], [1.117, 7.449, 23.079], [8.954, 9.202, 24.182], [7.444, 0.428, 19.188], [7.477, 5.703, 22.802], [5.901, 9.395, 18.844], [8.813, 3.964, 20.713], [7.808, 7.452, 24.616], [6.362, 3.954, 23.1], [10.203, 9.203, 22.594], [3.794, 1.422, 18.554], [0.878, 0.454, 20.942], [8.364, 6.383, 14.579], [9.498, 10.244, 16.89], [10.315, 5.989, 13.89], [8.216, 5.791, 19.014], [5.662, 5.175, 18.752], [0.097, 1.598, 13.384], [2.006, 3.473, 15.609], [10.335, 9.715, 14.205], [1.862, 9.782, 14.526], [1.135, 2.241, 19.086], [3.586, 3.719, 20.471], [8.382, 9.078, 18.99], [5.423, 0.713, 15.149], [0.893, 5.551, 15.629], [0.601, 9.442, 18.846], [4.434, 2.39, 13.417], [7.59, 3.738, 14.78], [6.684, 7.428, 14.479], [8.636, 2.228, 18.937], [5.017, 8.086, 14.443], [0.616, 5.666, 18.932], [7.036, 7.5, 18.499], [3.264, 1.996, 15.939], [7.104, 0.714, 17.107], [4.673, 5.358, 16.838], [4.299, 4.345, 12.922], [3.561, 4.714, 14.947]]}, "structure_after_r2SCAN": {"cell_angstrom": [10.5, 10.5, 30.0], "elements": "O Si Si Si O O O Si O O O O O O O Si O O Si Si O O Si O O Si O O Si O Si O Si O Si O O O Si O O O O O Si Si O O O Si O O O O Si O O Si O O O O O Si O Si O Si Si Si O O O O Hf O O O Hf Hf O Hf O Hf Hf O O Hf O O O O Hf O O O O Hf Hf O O O Hf O O Hf O O O O Hf O Hf Hf O O Hf Hf Hf O O O O O O O O O Hf O O Hf Hf Hf Hf O O O O Hf O O O O O In O O O U O In O O O O O O O U U O O O In O O In U O", "tags": "00010101100101010011101101110001011110000001000010010101011110101100010112121211111222221212111212222222112122211212121121221211112122121122211111111111111111111111111111", "positions_angstrom": [[7.743, 0.365, 5.712], [9.655, 6.299, 8.33], [7.18, 1.645, 6.587], [7.105, 9.638, 11.858], [1.966, 5.513, 5.914], [2.449, 3.317, 9.843], [10.245, 7.582, 7.546], [2.124, 9.564, 10.465], [2.251, 0.662, 10.846], [6.762, 8.245, 5.517], [7.498, 1.3, 8.165], [0.288, 2.509, 10.939], [8.402, 5.485, 7.68], [5.02, 4.005, 11.062], [0.429, 5.288, 8.252], [0.235, 2.75, 12.534], [3.124, 0.401, 6.938], [3.268, 7.054, 7.676], [0.3, 7.356, 10.845], [0.096, 9.065, 17.032], [3.589, 6.067, 12.221], [9.973, 4.476, 5.96], [3.256, 6.969, 10.894], [3.263, 8.583, 11.105], [5.882, 6.712, 7.505], [7.91, 10.132, 15.886], [8.521, -0.283, 12.437], [5.824, -0.001, 12.358], [1.796, 0.036, 7.808], [5.55, 1.588, 6.387], [4.544, 6.226, 8.263], [7.206, 9.911, 10.241], [3.195, 3.532, 8.355], [9.592, 6.809, 9.867], [1.625, 6.779, 15.728], [2.675, 6.382, 16.914], [0.292, 2.567, 15.926], [1.057, 1.199, 8.703], [6.973, 10.341, 8.714], [4.412, 6.795, 5.378], [4.245, 4.676, 7.88], [9.366, 8.758, 5.526], [4.045, 2.17, 8.463], [2.1, 7.758, 14.614], [7.913, 9.271, 6.106], [8.308, 4.665, 6.283], [7.144, 5.593, 5.479], [2.264, 9.379, 8.854], [1.463, 9.915, 16.825], [2.872, 6.86, 6.098], [5.365, 10.351, 8.356], [4.426, 6.528, 9.84], [7.734, 9.245, 7.755], [3.302, -0.23, 13.291], [6.051, 6.814, 5.893], [0.388, 7.474, 16.656], [7.751, 3.126, 6.257], [9.468, 0.147, 13.658], [10.34, 7.102, 12.341], [0.64, 8.962, 10.795], [7.013, 2.673, 13.059], [1.903, 3.441, 7.343], [7.534, 8.749, 15.183], [0.908, 4.65, 6.82], [1.72, 6.595, 10.472], [4.701, 0.523, 13.396], [0.64, 10.018, 6.837], [0.274, 8.526, 6.346], [4.538, 0.976, 7.505], [1.542, 1.94, 10.069], [1.712, 7.989, 5.708], [1.678, 3.327, 13.07], [5.825, 4.878, 13.869], [1.954, 5.143, 22.557], [9.772, 1.639, 20.217], [9.927, 1.648, 22.35], [8.077, 3.74, 16.232], [1.955, 8.644, 22.56], [4.486, 1.549, 20.166], [4.516, 4.975, 20.291], [9.581, 3.741, 13.134], [9.504, 5.235, 20.258], [5.523, 3.1, 16.111], [3.421, 8.642, 23.957], [6.085, -0.1, 22.855], [7.2, 1.651, 22.558], [4.672, 5.149, 22.373], [6.085, 6.898, 22.856], [6.966, 8.105, 12.382], [4.716, -0.104, 24.33], [6.013, 6.436, 16.412], [7.531, 3.4, 24.374], [9.47, 8.552, 20.325], [5.875, 3.364, 20.687], [0.542, 3.461, 20.735], [7.198, 8.649, 22.56], [3.282, -0.038, 20.576], [3.42, 1.642, 23.957], [8.677, 1.648, 23.938], [9.97, 6.898, 24.305], [7.529, -0.099, 24.373], [9.926, 5.147, 22.35], [3.419, 5.143, 23.955], [4.672, 8.648, 22.374], [0.556, 6.961, 20.571], [1.912, -0.124, 19.037], [2.272, 6.892, 24.374], [8.574, -0.097, 20.454], [2.273, 3.393, 24.373], [4.716, 6.894, 24.33], [0.841, -0.107, 22.838], [8.399, 0.784, 14.804], [1.534, 6.87, 18.732], [0.84, 3.393, 22.835], [2.775, 3.677, 17.292], [2.272, -0.108, 24.378], [7.188, 3.371, 19.012], [8.677, 5.147, 23.938], [1.715, 3.598, 19.064], [5.823, 1.751, 18.628], [9.971, 3.394, 24.306], [8.5, 6.879, 20.744], [9.968, -0.102, 24.306], [4.716, 3.396, 24.332], [5.387, 6.861, 20.548], [4.673, 1.65, 22.374], [5.863, -0.075, 20.649], [2.784, 5.549, 19.534], [4.502, 8.752, 20.225], [2.809, 8.394, 19.179], [1.955, 1.642, 22.56], [4.849, 1.331, 16.652], [0.84, 6.894, 22.836], [8.676, 8.647, 23.938], [7.158, -0.129, 18.965], [7.199, 5.148, 22.558], [5.601, 8.859, 18.616], [8.554, 3.406, 20.49], [7.53, 6.897, 24.372], [6.085, 3.398, 22.856], [9.926, 8.648, 22.35], [3.524, 0.929, 18.292], [0.603, -0.089, 20.684], [8.148, 5.894, 14.387], [9.224, 9.845, 16.835], [10.059, 5.686, 13.625], [8.014, 5.225, 18.766], [5.457, 4.8, 18.54], [-0.005, 1.321, 13.233], [1.871, 3.222, 15.367], [10.415, 9.579, 14.385], [1.964, 9.823, 14.688], [0.858, 1.72, 18.849], [3.323, 3.19, 20.22], [8.071, 8.519, 18.78], [5.329, 0.527, 14.888], [0.907, 5.404, 15.17], [0.273, 8.816, 18.672], [4.375, 2.13, 13.023], [7.402, 3.373, 14.623], [6.525, 7.078, 14.282], [8.363, 1.683, 18.706], [4.93, 7.864, 14.278], [0.368, 5.119, 18.645], [6.755, 6.914, 18.383], [2.963, 1.493, 15.61], [6.8, 0.225, 16.903], [4.488, 4.994, 16.648], [4.153, 4.099, 12.633], [3.447, 4.328, 14.739]]}, "run_times": ["melt and quench of 2 cells with the learned potential PET-MAD, 64 runs (170 atoms): 2,720 to 5,560 s each on 4 vCPUs (AMD EPYC, Intel Xeon).", "r²SCAN relaxation, 128 runs (170 atoms): 458 to 3,159 s each on 16 vCPUs (AMD EPYC, Intel Xeon).", "HSE06 single point, 4 runs (170 atoms): 828 to 1,350 s each on 16 vCPUs (AMD EPYC, Intel Xeon)."]}